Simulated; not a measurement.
{"formula": "Ce3Pt4Al6", "space_group": "Pnma", "property": "a calculation that gave no result", "of": {"calculation": "relaxation and ground state"}, "method": {"name": "r²SCAN", "program": "dft"}, "structure": {"cell": {"a": 13.938, "b": 4.3, "c": 17.477}, "sites": [["Ce", "4c", 0.0736, 0.25, 0.1521], ["Ce", "4c", 0.3027, 0.25, 0.9696], ["Ce", "4c", 0.368, 0.25, 0.1938], ["Pt", "4c", 0.0743, 0.25, 0.5729], ["Pt", "4c", 0.0871, 0.25, 0.8103], ["Pt", "4c", 0.1484, 0.25, 0.3221], ["Pt", "4c", 0.3761, 0.25, 0.5077], ["Al", "4c", 0.027, 0.25, 0.433], ["Al", "4c", 0.0555, 0.25, 0.9553], ["Al", "4c", 0.2519, 0.25, 0.6063], ["Al", "4c", 0.2709, 0.25, 0.7709], ["Al", "4c", 0.3272, 0.25, 0.3687], ["Al", "4c", 0.4597, 0.25, 0.8079]], "relaxed_in": null, "starting_structure": "a calculated one from the Materials Project"}, "notes_on_the_results": {"notes": ["It was stopped before it finished."]}, "run_times": {"relaxation_and_ground_state": ["The learned potential PET-MAD, first guess at the structure, which DFT may not use (52 atoms): 14 s on 4 vCPUs (Intel Xeon).", "r²SCAN single point (52 atoms, 10 k-points, spin-polarised): 19 min on 16 vCPUs (Intel Xeon).", "r²SCAN single point, 12 runs (spin-polarised): from 18 min (52 atoms, 32 k-points, light settings) to 98 min (104 atoms, 16 k-points, light settings) on 32 vCPUs, summing to 10 h.", "r²SCAN relaxation, with its SCF unconverged (52 atoms, 60 k-points, spin-polarised): 12 min on 16 vCPUs (AMD EPYC).", "r²SCAN relaxation (52 atoms, 60 k-points, spin-polarised, 7 steps): 3.0 h on 32 vCPUs (Intel Xeon).", "r²SCAN single point, with its SCF unconverged, 40 runs (spin-polarised): from 8.2 min (52 atoms, 32 k-points, light settings) to 48 min (52 atoms, 108 k-points) on 16 vCPUs, summing to 18 h.", "r²SCAN single point (52 atoms, 32 k-points, light settings): 26 s on 16 vCPUs (Intel Xeon).", "r²SCAN single point, unfinished (104 atoms, 16 k-points, spin-polarised, light settings): 5.0 h on 32 vCPUs (Intel Xeon).", "Together these used 871 vCPU-hours."]}}